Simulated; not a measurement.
{"material": "amorphous SiO₂/largely crystalline HfO₂ with an oxide layer of 50% Lu and 50% Nb", "family": "dipole layers between amorphous silica and largely crystalline hafnia", "design": {"dopant": "Nb", "codopant": "Lu", "share": 50}, "added_cations_1e14_per_cm2": {"Lu": 3.63, "Nb": 3.63}, "method": "Learned potentials made this structure. NEP89 quenched the two films, and PET-MAD relaxed them, and then, with every mass set to 25 u, melted the middle of the stack at 5000 K, held it at 3200 K for 4.5 ps, cooled it to 1400 K in 9 ps and then to 100 K, and relaxed it. r²SCAN at 500 eV (PAW, Γ point, dipole correction) then relaxed it for up to 12 steps, towards 0.12 eV/Å. Atoms tagged 0 stayed where the potentials put them, and those tagged 2 moved as one body. The undoped stacks' and crystalline oxides' values were calculated beforehand in the DFT code, with the same PAW files. A threshold shift is the vacuum step of a blank, which is the same stack with a layer of HfO₂, less this stack's.", "check_against_measurements": "This method missed its check: for six elements, differences between mean shifts were 0.32 V off, where 0.25 was allowed and predicting no change gives 0.44. That supports a large change's direction, and not its size. The other quantities are unchecked. No measured shift was compared for Lu. No measured shift was compared for Nb.", "limits": "There is no silicon channel, gate metal or fixed charge, and the layer was put at the interface by hand. The potentials have no explicit long-range electrostatics. PET-MAD's energies favour large dipoles more than r²SCAN's do, so it probably exaggerates differences between layers. The slab's free faces can set its gap. The melt's height is fixed by an assumed volume for each oxide, which the added thickness mostly repeats.", "note": "This is one small glass. Its step scatters from glass to glass by 0.6 to 1.2 V, depending on the layer, so only the mean of many is a prediction. A state's shares are as the DFT code divides it among the atoms, and another division would give other shares.", "zero_of_the_shifts": "The blank only adds HfO₂ to HfO₂, which should shift nothing, yet its vacuum step lies 0.26 ± 0.05 V from that of the stack with no layer, for an unknown cause. So the zero of these shifts is unsure by about that much, and those from the blank were mostly more negative than the measured ones.", "threshold_shift_of_all_cells_V": {"mean": 0.104, "standard_error": 0.074, "cells": 128, "mean_from_the_stack_with_no_layer": 0.369}, "r2SCAN": {"vacuum_step_hafnia_less_silica_eV": -1.663, "slab_gap_eV": 3.061, "highest_filled_state_shares": {"Si": 0.03, "O": 0.92, "Hf": 0.0, "Nb": 0.0, "Lu": 0.05}, "lowest_empty_state_shares": {"Si": 0.0, "O": 0.3, "Hf": 0.03, "Nb": 0.66, "Lu": 0.01}, "threshold_shift_V": -0.358, "largest_force_left_eV_per_angstrom": 0.347, "dopants": {"Lu": {"effective_coordination_number": 5.11, "oxygen_bond_angstrom": 2.198, "share_of_its_oxygens_on_Si": 0.4, "share_of_its_oxygens_on_Hf": 0.35}, "Nb": {"effective_coordination_number": 4.54, "oxygen_bond_angstrom": 1.915, "share_of_its_oxygens_on_Si": 0.12, "share_of_its_oxygens_on_Hf": 0.59}}, "Si_O_Si_bridges": 44, "oxygens_on_one_Si": 8, "O_O_bonds": 0}, "structure_from_the_learned_potentials": {"cell_angstrom": [10.5, 10.5, 29.0], "elements": "Si O O Si O O Si O O O O O O O O O O O Si Si O Si O O O O Si Si O O Si O O Si Si O Si O Si Si O O O O Si Si O O O O O O O Si Si O O O Si Si Si O O Si O O O Si O O O Si O Hf Hf O Hf O O O Hf O O Hf O O O O O O Hf Hf Hf O O O O Hf O Hf Hf O O Hf Hf O O Hf O Hf Hf O Hf O Hf O Hf O O O O O Hf O O Hf O O O Hf O O O O O O O O O O O Hf O Hf O O Nb O O Lu Nb O Nb O O O Lu O O O Lu Lu O O O O O Nb", "tags": "110110010111001001101111011001000100010100000111100100100011011010001010111222122112212221121211222211121221122221121111221122121121211221221112111111111111111111111111", "positions_angstrom": [[4.157, 0.193, 11.318], [3.56, 6.857, 9.571], [6.627, 9.704, 5.305], [9.352, 1.549, 11.645], [7.491, 6.214, 12.18], [6.718, 4.893, 7.499], [4.509, 2.993, 8.212], [5.871, 2.943, 9.063], [7.6, 8.615, 7.597], [0.942, 8.884, 13.226], [5.032, 5.59, 11.223], [7.894, 9.373, 12.763], [5.556, 5.339, 5.162], [1.045, 4.351, 5.823], [4.087, 9.944, 9.841], [8.348, 3.036, 8.162], [1.243, 9.675, 5.436], [7.373, 4.7, 10.115], [0.696, 5.802, 10.768], [0.204, 8.68, 6.212], [3.522, 7.585, 12.317], [7.037, 10.153, 11.666], [2.695, 10.438, 12.041], [0.818, 7.014, 9.727], [4.457, 6.346, 7.281], [7.799, 1.1, 11.511], [3.617, 6.541, 11.158], [7.862, 9.688, 6.382], [9.864, 2.401, 6.125], [0.074, 4.518, 10.074], [4.021, 10.445, 8.322], [7.293, 3.114, 5.714], [2.915, 6.08, 5.189], [0.608, 3.012, 9.766], [3.371, 5.82, 8.344], [4.822, 3.277, 6.633], [7.117, 3.914, 8.743], [9.1, 8.235, 9.699], [1.555, 5.878, 6.078], [6.638, 5.957, 10.834], [3.652, 4.265, 8.762], [3.831, 10.454, 5.201], [1.917, 5.953, 7.659], [3.85, 1.557, 8.411], [6.113, 4.17, 6.16], [1.159, 9.898, 11.965], [6.685, 7.161, 9.757], [8.291, 9.41, 16.226], [7.012, 9.679, 10.082], [1.891, 1.73, 6.054], [5.171, 9.845, 7.34], [10.355, 0.374, 12.274], [8.015, 0.734, 6.87], [0.844, 2.901, 6.559], [8.927, 6.109, 12.934], [9.223, 9.119, 5.704], [2.683, 10.059, 7.486], [0.941, 3.118, 8.172], [0.165, 8.446, 9.375], [7.567, 8.441, 9.232], [2.395, 0.167, 5.999], [1.873, 2.701, 10.658], [3.474, 9.197, 15.519], [8.362, 2.306, 6.691], [0.89, 9.451, 10.414], [4.749, 7.971, 5.282], [0.517, 7.113, 5.821], [4.431, 6.442, 5.667], [10.201, 6.193, 11.957], [0.293, 8.938, 7.82], [9.917, 1.979, 10.186], [5.069, 9.499, 5.741], [8.093, 2.358, 15.972], [6.232, 2.306, 19.708], [3.44, 3.551, 18.493], [3.644, 9.24, 22.019], [4.761, 7.492, 22.308], [6.126, 0.489, 23.78], [9.91, 0.843, 15.325], [3.642, 5.745, 22.019], [4.759, 0.49, 22.305], [10.038, 3.906, 20.134], [7.59, 1.878, 18.288], [7.425, 9.234, 23.408], [3.644, 2.242, 22.017], [10.276, 7.622, 20.174], [8.894, 5.738, 22.019], [6.17, 2.234, 21.821], [8.569, 0.484, 23.83], [1.924, 6.703, 18.617], [8.8, 3.857, 18.264], [2.176, 9.239, 23.412], [0.565, 5.748, 19.674], [3.32, 3.992, 23.831], [5.097, 2.398, 17.988], [1.937, 4.206, 19.617], [8.569, 3.983, 23.829], [4.759, 3.993, 22.305], [8.574, 7.486, 23.836], [7.421, 2.234, 23.406], [8.763, 8.041, 17.717], [5.442, 0.459, 20.136], [3.004, 3.911, 16.638], [2.173, 2.241, 23.407], [9.026, 0.596, 17.2], [0.877, 3.991, 23.781], [8.896, 9.234, 22.019], [0.81, 9.291, 19.648], [7.878, 9.758, 18.733], [10.013, 7.486, 22.311], [10.009, 3.986, 22.306], [0.924, 9.229, 21.828], [7.424, 5.735, 23.408], [10.139, 2.228, 18.06], [6.292, 9.158, 19.66], [3.325, 7.493, 23.838], [0.849, 2.312, 19.682], [7.274, 7.292, 19.109], [4.484, 1.74, 11.255], [5.766, 0.79, 15.744], [6.172, 9.232, 21.824], [6.132, 7.486, 23.782], [3.625, 7.625, 18.601], [2.692, 9.249, 19.213], [6.127, 3.989, 23.78], [2.173, 5.741, 23.411], [3.463, 3.988, 13.476], [0.92, 2.234, 21.823], [6.911, 4.505, 17.588], [9.755, 2.846, 14.709], [6.172, 5.736, 21.823], [2.555, 1.851, 18.873], [0.922, 5.735, 21.826], [4.87, 3.944, 20.082], [0.001, 0.527, 20.25], [3.32, 0.492, 23.83], [8.893, 2.233, 22.016], [4.779, 5.917, 18.029], [0.882, 7.485, 23.786], [0.878, 0.491, 23.781], [10.285, 9.638, 17.978], [6.26, 5.575, 19.471], [4.877, 7.484, 20.167], [10.01, 0.485, 22.306], [1.145, 3.264, 14.681], [7.465, 3.993, 19.941], [6.284, 2.53, 16.426], [2.277, 5.512, 11.285], [9.505, 5.777, 18.435], [2.566, 7.708, 14.2], [2.532, 4.561, 14.93], [5.455, 10.076, 12.112], [5.206, 9.44, 15.987], [9.743, 4.302, 16.349], [5.714, 3.816, 15.315], [1.19, 6.004, 14.715], [5.8, 5.871, 16.046], [9.0, 4.883, 14.009], [5.159, 8.947, 17.862], [10.412, 7.534, 16.524], [3.56, 3.491, 11.47], [9.391, 9.462, 14.175], [5.943, 7.999, 15.254], [9.396, 2.664, 12.783], [3.768, 6.165, 15.208], [7.999, 6.613, 16.357], [9.181, 7.285, 14.035], [9.706, 6.084, 15.63]]}, "structure_after_r2SCAN": {"cell_angstrom": [10.5, 10.5, 29.0], "elements": "Si O O Si O O Si O O O O O O O O O O O Si Si O Si O O O O Si Si O O Si O O Si Si O Si O Si Si O O O O Si Si O O O O O O O Si Si O O O Si Si Si O O Si O O O Si O O O Si O Hf Hf O Hf O O O Hf O O Hf O O O O O O Hf Hf Hf O O O O Hf O Hf Hf O O Hf Hf O O Hf O Hf Hf O Hf O Hf O Hf O O O O O Hf O O Hf O O O Hf O O O O O O O O O O O Hf O Hf O O Nb O O Lu Nb O Nb O O O Lu O O O Lu Lu O O O O O Nb", "tags": "110110010111001001101111011001000100010100000111100100100011011010001010111222122112212221121211222211121221122221121111221122121121211221221112111111111111111111111111", "positions_angstrom": [[4.183, 0.248, 11.28], [3.555, 6.88, 9.548], [6.627, 9.704, 5.305], [9.332, 1.686, 11.602], [7.457, 6.339, 12.112], [6.718, 4.893, 7.499], [4.509, 2.993, 8.212], [5.868, 2.952, 9.063], [7.6, 8.615, 7.597], [0.988, 9.073, 13.209], [5.024, 5.68, 11.201], [7.948, 9.59, 12.772], [5.556, 5.339, 5.162], [1.045, 4.351, 5.823], [4.1, 9.942, 9.838], [8.348, 3.036, 8.162], [1.243, 9.675, 5.436], [7.345, 4.739, 10.102], [0.728, 5.869, 10.727], [0.204, 8.68, 6.212], [3.486, 7.725, 12.251], [7.065, 10.276, 11.646], [2.718, 10.551, 12.006], [0.877, 7.111, 9.732], [4.457, 6.346, 7.281], [7.78, 1.246, 11.445], [3.605, 6.627, 11.145], [7.862, 9.688, 6.382], [9.864, 2.401, 6.125], [0.133, 4.594, 10.001], [4.021, 10.445, 8.322], [7.293, 3.114, 5.714], [2.915, 6.08, 5.189], [0.621, 3.066, 9.755], [3.371, 5.82, 8.344], [4.822, 3.277, 6.633], [7.117, 3.914, 8.743], [9.104, 8.256, 9.71], [1.555, 5.878, 6.078], [6.613, 6.021, 10.777], [3.652, 4.265, 8.762], [3.831, 10.454, 5.201], [1.917, 5.953, 7.659], [3.85, 1.557, 8.411], [6.113, 4.17, 6.16], [1.164, 10.059, 11.926], [6.664, 7.212, 9.698], [8.064, 9.859, 16.118], [7.045, 9.736, 10.083], [1.891, 1.73, 6.054], [5.171, 9.845, 7.34], [10.374, 0.552, 12.251], [8.015, 0.734, 6.87], [0.844, 2.901, 6.559], [8.905, 6.257, 12.824], [9.223, 9.119, 5.704], [2.683, 10.059, 7.486], [0.941, 3.118, 8.172], [0.163, 8.509, 9.385], [7.575, 8.487, 9.23], [2.395, 0.167, 5.999], [1.876, 2.74, 10.658], [3.752, 9.097, 15.934], [8.362, 2.306, 6.691], [0.852, 9.568, 10.399], [4.749, 7.971, 5.282], [0.517, 7.113, 5.821], [4.431, 6.442, 5.667], [10.189, 6.23, 11.875], [0.293, 8.938, 7.82], [9.907, 2.061, 10.136], [5.069, 9.499, 5.741], [8.14, 2.635, 15.792], [6.366, 2.822, 19.427], [3.556, 3.866, 18.244], [3.745, 9.747, 21.71], [4.862, 7.998, 21.999], [6.227, 0.996, 23.471], [9.984, 1.121, 15.219], [3.743, 6.252, 21.711], [4.86, 0.997, 21.996], [10.137, 4.442, 19.805], [7.799, 2.318, 18.194], [7.526, 9.741, 23.1], [3.745, 2.749, 21.709], [10.413, 8.1, 19.857], [8.995, 6.244, 21.711], [6.271, 2.741, 21.513], [8.67, 0.991, 23.522], [2.088, 7.262, 18.252], [8.879, 4.293, 17.989], [2.277, 9.746, 23.104], [0.753, 6.267, 19.306], [3.421, 4.499, 23.523], [5.227, 2.758, 17.708], [2.042, 4.677, 19.235], [8.67, 4.49, 23.52], [4.86, 4.5, 21.997], [8.675, 7.993, 23.528], [7.522, 2.741, 23.097], [8.866, 8.446, 17.514], [5.596, 0.959, 19.86], [3.154, 4.159, 16.376], [2.274, 2.748, 23.099], [9.096, 0.998, 17.096], [0.978, 4.498, 23.473], [8.996, 9.741, 21.71], [0.974, 9.772, 19.341], [8.132, 10.188, 18.63], [10.114, 7.993, 22.002], [10.11, 4.493, 21.997], [1.025, 9.736, 21.52], [7.525, 6.242, 23.1], [10.245, 2.662, 17.783], [6.467, 9.632, 19.44], [3.426, 8.0, 23.53], [0.922, 2.801, 19.39], [7.475, 7.719, 18.938], [4.519, 1.787, 11.154], [5.777, 1.141, 15.371], [6.273, 9.739, 21.516], [6.233, 7.993, 23.473], [3.757, 8.269, 18.019], [2.858, 9.771, 18.902], [6.228, 4.496, 23.471], [2.274, 6.248, 23.103], [3.574, 4.041, 13.334], [1.021, 2.741, 21.515], [6.969, 4.792, 17.245], [9.827, 3.101, 14.566], [6.272, 6.243, 21.515], [2.636, 2.226, 18.672], [1.023, 6.242, 21.517], [4.941, 4.43, 19.771], [0.107, 0.998, 19.936], [3.42, 0.999, 23.521], [8.994, 2.74, 21.707], [4.97, 6.51, 17.638], [0.983, 7.992, 23.478], [0.979, 0.998, 23.472], [10.421, 10.014, 17.673], [6.275, 6.14, 19.199], [5.002, 7.988, 19.805], [10.11, 0.992, 21.998], [1.192, 3.568, 14.44], [7.54, 4.582, 19.646], [6.321, 2.886, 16.089], [2.283, 5.58, 11.291], [9.768, 6.297, 17.964], [2.646, 7.972, 14.216], [2.637, 4.783, 14.696], [5.48, 10.167, 12.103], [5.595, 9.738, 15.748], [9.837, 4.61, 16.152], [5.833, 4.136, 14.927], [1.26, 6.302, 14.672], [5.952, 6.19, 15.709], [8.966, 5.108, 13.969], [5.598, 9.45, 17.612], [10.329, 8.158, 16.01], [3.619, 3.564, 11.328], [9.484, 9.651, 14.191], [6.085, 8.291, 14.832], [9.379, 2.873, 12.668], [3.884, 6.354, 14.855], [8.046, 6.993, 16.19], [9.19, 7.489, 13.822], [9.773, 6.43, 15.456]]}, "run_times": ["melt and quench of 2 cells with the learned potential PET-MAD, 64 runs (168 atoms): 2,389 to 7,216 s each on 4 vCPUs (AMD EPYC, Intel Xeon).", "r²SCAN relaxation, 128 runs (168 atoms): 129 to 948 s each on 16 vCPUs (AMD EPYC, Intel Xeon).", "HSE06 single point, 4 runs (168 atoms): 418 to 875 s each on 16 vCPUs (AMD EPYC, Intel Xeon)."]}